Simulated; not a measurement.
{"formula": "BaAgAs", "space_group": "P6_3/mmc", "property": "refractive index and optical absorption", "method": {"name": "r²SCAN+rVV10 by independent particles, moved to HSE06's gap, without excitons, local fields, phonons or spin–orbit coupling", "program": "dft", "known_error": "In our tests on 54 crystals with direct gaps over 1.2 eV, it missed the refractive index measured below the gap by 3% on average, while Abbe numbers were about a quarter too high, and absorption near the edge was often only half the measured."}, "notes": ["The onsets share the error of HSE06's gap. In our tests on 80 compounds of Cu or Ag, HSE06 missed the measured gap by 0.35 eV on average, and was usually too narrow."], "caution": "Some of these results are doubtful; see the notes after them.", "structure": {"cell": {"a": 4.608, "c": 8.907}, "sites": [["Ba", "2a", 0, 0, 0], ["Ag", "2c", "1/3", "2/3", 0.25], ["As", "2d", "1/3", "2/3", 0.75]], "relaxed_in": "r²SCAN+rVV10", "starting_structure": "a measured one from the Crystallography Open Database"}, "values": {"refractive_index_at_long_wavelengths": 3.42, "electronic_permittivity": 11.7, "refractive_index_at_589_nm": 4.25, "refractive_index_at_589_nm_by_polarisation": {"across c": 4.56, "along c": 3.62}, "birefringence_at_long_wavelengths": 0.718, "birefringence_at_589_nm": 0.944, "abbe_number": null, "onset_of_direct_absorption_at_1_per_μm_eV": 0.72, "onset_above_band_gap_eV": 0.03, "onset_of_direct_absorption_at_10_per_μm_eV": 1.94, "direct_absorption_at_589_nm_per_μm": 18, "efficiency_of_an_ideal_solar_cell_0.5_μm_thick_by_direct_absorption_percent": 22.0}, "ground_state": {"method": "r²SCAN+rVV10", "program": "dft", "energy_above_hull_meV_per_atom": 0, "magnetic_order": "none"}, "notes_on_the_results": {"notes": ["Every transition is moved up by 0.30 eV, which makes the least direct gap 0.69 eV, as in HSE06. That is also its band gap.", "The transition across r²SCAN+rVV10's least direct gap, at Γ, is allowed: its Kane energy 2|p|²/m is 7.7 eV, as a mean over polarisations (12 across c and 0.00 along c). That is summed over the 2 transitions within about 0.03 eV of the lowest.", "Some polarisation reaches 1 per μm at 0.71 eV, and at 1.94 eV all of them do, a spread of 1.23 eV. By axis, it is first reached at 0.71 eV across c and 1.94 eV along c.", "Up to 8 eV, the mean ε₂, smoothed, has peaks of 18 at 2.7 eV and 9.4 at 4.5 eV.", "Light of 589 nm lies above the direct gap, so the index there is the real part of a complex one, which we haven't tested and which can change fast with the wavelength. The mean index rises by 0.0622 from 656 to 486 nm, for an Abbe number of 52.3, which doesn't count, since the crystal absorbs at or near those wavelengths.", "Sunlight (AM1.5G) offers 60.9 mA/cm² above the band gap of 0.69 eV, of which a film 500 nm thick on a mirror, with no reflection at its front, absorbs 57.8. With only the radiative loss of a perfect absorber with that gap, a film's efficiency would be 22.0%.", "The remaining notes are on the crystal's structure and ground state.", "In r²SCAN+rVV10, a gap as narrow as this crystal's is often half the real one, or less."]}, "run_times": {"this_property": ["HSE06 single point (6 atoms, 108 k-points): 13 s on 16 vCPUs (AMD EPYC).", "r²SCAN+rVV10 single point with independent-particle optics, 2 runs (6 atoms, 256 k-points): 17 s (1 k-point for the optics, 19 empty bands) and 2.3 min (40 empty bands) on 4 vCPUs.", "Together these used 14 vCPU-minutes."]}}